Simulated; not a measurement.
{"formula": "CsMoBr6", "space_group": "C2/c", "property": "effective masses", "method": {"name": "r²SCAN+U+rVV10 without spin–orbit coupling or phonons, as the bare bands' conductivity masses, averaged over each edge's carriers at 300 K", "program": "The DFT code and BoltzTraP2 26.3.1", "known_error": "We have no test on magnets, whose masses depend strongly on the functional and the U."}, "notes": ["A carrier's mass is the harmonic mean over directions.", "The distance to the next band is the least at one k-point, among the states within 0.1 eV of the edge.", "A density-of-states mass is that of one band with both spins which would hold as many carriers.", "The moments are held in their order, which a real crystal may have lost at 300 K. Another order, even of nearly the same energy, can halve or double a heavy mass.", "These masses can depend strongly on the U, and with the same U two codes differed by a quarter in one of our tests. Real carriers in such a crystal may hop as small polarons, which are left out.", "Coordinates of k are in the reciprocal axes of the conventional cell.", "The remaining notes are on the crystal's structure and ground state.", "r²SCAN+U+rVV10 can choose the wrong magnetic order, or give one to a crystal that really has none."], "caution": "Some of these results are doubtful; see the notes after them.", "values": {"electron_mass_mₑ": 1.9, "electron_masses_by_direction_mₑ": {"at 10° from a": 1.4, "along b": 1.6, "at 10° from the normal to the ab plane": 4.2}, "electron_density_of_states_mass_mₑ": 1.4, "effective_density_of_conduction_states_at_300_K_per_cm3": 4e+19, "conduction_bottom_at": "Γ", "distance_to_the_next_conduction_band_of_its_spin_eV": 0.0, "distance_to_the_conduction_bottom_of_the_other_spin_eV": 1.5, "hole_mass_mₑ": 2.7, "hole_masses_by_direction_mₑ": {"at 2° from the normal to the bc plane": 4.3, "across that direction": 2.3}, "hole_density_of_states_mass_mₑ": 2.0, "effective_density_of_valence_states_at_300_K_per_cm3": 6.9e+19, "valence_top_at": "zone-boundary point k = (1, 0, 0)", "distance_to_the_next_valence_band_of_its_spin_eV": 0.03, "distance_to_the_valence_top_of_the_other_spin_eV": 0.24}, "structure": {"cell": {"a": 12.406, "b": 6.51, "c": 12.789, "beta": 101.36}, "sites": [["Cs", "4e", 0, 0.0946, 0.25], ["Mo", "4c", 0.25, 0.25, 0], ["Br", "8f", 0.0756, 0.4008, 0.897], ["Br", "8f", 0.1477, 0.0675, 0.536], ["Br", "8f", 0.2124, 0.4155, 0.1674]], "relaxed_in": "r²SCAN+U+rVV10 (U = 2.7 eV on Mo)", "starting_structure": "a calculated one from the Alexandria database"}, "ground_state": {"method": "r²SCAN+U+rVV10", "program": "dft", "energy_above_hull_meV_per_atom": 88, "magnetic_order": "ferromagnetic", "kind_of_order_is_decided_in_this_method": false}, "notes_on_the_results": {"notes": ["The gap of these bands, 0.26 eV, is well under HSE06's, 0.92, so their edges may be other states than the real ones, or have other shapes.", "The remaining notes are on the crystal's structure and ground state.", "The magnetic order is undecided, since the lowest states are too close to rank with confidence.", "The gap depends on the order: in r²SCAN+U+rVV10 and on the same k-points, another state, with opposed spins and no net moment, has a gap that is 0.12 eV wider.", "The gap in r²SCAN+U+rVV10 may be too narrow, but a U on Mo or W can also open a gap in a crystal that is really a metal."]}, "run_times": {"this_property": ["r²SCAN+U+rVV10 single point with band energies, 6 runs (16 atoms, 72 k-points, spin-polarised): from 14 s (bands at 36 k-points) to 1.9 min (bands at 320 k-points) on 16 vCPUs, summing to 6.3 min.", "BoltzTraP2, band interpolation and Boltzmann transport (16 atoms, 18 bands, 600 irreducible k-points): 27 s on 4 vCPUs (AMD EPYC).", "Together these used 1.7 vCPU-hours."]}}